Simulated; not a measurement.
{"formula": "DyZn2", "space_group": "Imma", "property": "shifts of the vibrations at Γ with pressure", "method": {"name": "harmonic modes at Γ, from force constants by perturbation theory in r²SCAN, in cells with 2% less and more volume, with the shape and atoms relaxed", "program": "Our DFT code, with our own scripts for the modes and their slopes", "known_error": "In our only test on a metal, Sb, the slope was nearly twice the measured one, while in 14 insulators without moments, half of 62 measured slopes, all under 10 cm⁻¹ per GPa, were met within 0.4."}, "notes": ["A Grüneisen parameter is −d ln ν/d ln V, and a slope is that times the frequency over the bulk modulus, both at zero pressure and 0 K.", "In our tests, two codes' Grüneisen parameters differed by up to 0.15 for lines above 170 cm⁻¹, and mostly by up to 0.4 for those from 90 to 150, and none under 90 was compared. For a line near 90 cm⁻¹ that pressure softens fast, they were −5.9 and −4.4.", "In our tests on 20 non-magnetic metals in r²SCAN, 1.5 times the k-points along each axis changed the highest line's Grüneisen parameter by 3% or less in 18, and by 10 and 14% in the other two.", "The k-points can move a metal's low modes far: in our tests a denser mesh raised one by half in one metal, and made a large imaginary one real in another.", "Our tests of these vibrations against measurement had no crystal with a partly filled 4f shell in the core.", "The remaining notes are on the crystal's structure and ground state.", "Dy is calculated as trivalent, with its 4f electrons held in the core, so their moment and levels are left out. Its PAW file is pslibrary's, regenerated with an added f projector that was set by agreement with VASP."], "caution": "Some of these results are doubtful; see the notes after them.", "values": {"highest_mode_slope_cm-1_per_GPa": 4.2, "highest_mode_gruneisen_parameter": 1.53, "least_gruneisen_parameter_of_modes_from_50_cm-1": 0.5, "modes": [{"frequency_cm-1": 50, "symmetry": "Ag", "allowed_in": "Raman", "gruneisen_parameter": 3.4, "slope_cm-1_per_GPa": 2.3, "kinetic_energy_and_motion": "Dy 65%, Zn 35%"}, {"frequency_cm-1": 84, "symmetry": "B1u", "allowed_in": "infrared", "gruneisen_parameter": 3.8, "slope_cm-1_per_GPa": 4.3, "kinetic_energy_and_motion": "Zn 93%"}, {"frequency_cm-1": 85, "symmetry": "B2g", "allowed_in": "Raman", "gruneisen_parameter": 2.2, "slope_cm-1_per_GPa": 2.5, "kinetic_energy_and_motion": "Dy 99%"}, {"frequency_cm-1": 98, "symmetry": "B3g", "allowed_in": "Raman", "gruneisen_parameter": 1.0, "slope_cm-1_per_GPa": 1.3, "kinetic_energy_and_motion": "Dy 88%"}, {"frequency_cm-1": 113, "symmetry": "B1g", "allowed_in": "Raman", "gruneisen_parameter": 1.1, "slope_cm-1_per_GPa": 1.7, "kinetic_energy_and_motion": "Zn 100%"}, {"frequency_cm-1": 121, "symmetry": "B3g", "allowed_in": "Raman", "gruneisen_parameter": 0.5, "slope_cm-1_per_GPa": 0.9, "kinetic_energy_and_motion": "Zn 100%"}, {"frequency_cm-1": 124, "symmetry": "B2u", "allowed_in": "infrared", "gruneisen_parameter": 1.4, "slope_cm-1_per_GPa": 2.4, "kinetic_energy_and_motion": "Zn 60%, Dy 40%"}, {"frequency_cm-1": 129, "symmetry": "B3u", "allowed_in": "infrared", "gruneisen_parameter": 1.7, "slope_cm-1_per_GPa": 3.0, "kinetic_energy_and_motion": "Zn 55%, Dy 45%"}, {"frequency_cm-1": 130, "symmetry": "B1u", "allowed_in": "infrared", "gruneisen_parameter": 2.2, "slope_cm-1_per_GPa": 4.0, "kinetic_energy_and_motion": "Zn 63%, Dy 37%"}, {"frequency_cm-1": 134, "symmetry": "Ag", "allowed_in": "Raman", "gruneisen_parameter": 2.9, "slope_cm-1_per_GPa": 5.2, "kinetic_energy_and_motion": "Zn 65%, Dy 35%"}, {"frequency_cm-1": 159, "symmetry": "B2u", "allowed_in": "infrared", "gruneisen_parameter": 1.4, "slope_cm-1_per_GPa": 3.0, "kinetic_energy_and_motion": "Zn 96%"}, {"frequency_cm-1": 178, "symmetry": "B3g", "allowed_in": "Raman", "gruneisen_parameter": 1.62, "slope_cm-1_per_GPa": 3.9, "kinetic_energy_and_motion": "Zn 88%"}, {"frequency_cm-1": 196, "symmetry": "Ag", "allowed_in": "Raman", "gruneisen_parameter": 1.58, "slope_cm-1_per_GPa": 4.2, "kinetic_energy_and_motion": "Zn 100%"}, {"frequency_cm-1": 203, "symmetry": "B2g", "allowed_in": "Raman", "gruneisen_parameter": 1.55, "slope_cm-1_per_GPa": 4.3, "kinetic_energy_and_motion": "Zn 99%"}, {"frequency_cm-1": 204, "symmetry": "Au", "allowed_in": "neither Raman nor infrared", "gruneisen_parameter": 1.53, "slope_cm-1_per_GPa": 4.2, "kinetic_energy_and_motion": "Zn 100%"}], "bulk_modulus_GPa": 74, "percent_change_of_axes_for_1_percent_of_volume": {"a": 0.27, "b": 0.36, "c": 0.37}}, "structure": {"cell": {"a": 4.422, "b": 7.06, "c": 7.497}, "sites": [["Dy", "4e", 0, 0.25, 0.0284], ["Zn", "8h", 0, 0.0433, 0.6659]], "relaxed_in": "r²SCAN", "starting_structure": "a calculated one from the Materials Project"}, "ground_state": {"method": "r²SCAN", "program": "our DFT code", "energy_above_hull_meV_per_atom": 0, "magnetic_order_without_4f_moments": "none"}, "notes_on_the_results": {"notes": ["If it's really a metal, free electrons largely hide the infrared lines.", "A separate calculation of its harmonic spectrum, by frozen waves, found no imaginary mode at its own wavevectors.", "The remaining notes are on the crystal's structure and ground state.", "Learned potentials relaxed some other structures of this formula and put them higher, and DFT didn't calculate them, so one may still be lower."]}, "run_times": {"this_property": ["Our DFT code, r²SCAN relaxation in a fixed cell, 8 runs (6 atoms, 768 k-points): from 9 s (3 steps) to 16 s (2 steps) on 16 vCPUs, summing to 96 s.", "Our DFT code, r²SCAN DFPT Γ-point phonons with their ground state, 3 runs (6 atoms, 768 k-points): 4.7 to 6.0 min each on 16 vCPUs (Intel Xeon), summing to 16 min.", "Together these used 4.7 vCPU-hours."]}}